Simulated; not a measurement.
{"formula": "NbVCo2", "space_group": "P4/mmm", "property": "plasma frequency and Fermi velocity", "method": {"name": "r²SCAN", "program": "The DFT code and BoltzTraP2 26.3.1", "known_error": "In our tests on 28 metals, its plasma frequencies missed the measured ones by 13% in the median and were mostly too high, most of all in the magnets Fe and FeSn, at 1.7 and 2.6 times the measured."}, "notes": ["BoltzTraP2 interpolated the bands from 846 irreducible k-points. The sums over the Fermi surface are at 300 K, without spin–orbit coupling. The plasma frequency is Drude's, unscreened. All electrons are taken to have one mean free path λ, which isn't calculated. Correlations that make electrons heavier are left out.", "These are the figures of the magnetic order that is given, and can change much with that order.", "The remaining notes are on the crystal's structure and ground state.", "r²SCAN puts the magnetic metals Cr, Fe and Co too low in energy beside many of their compounds, so one that has been made can seem unstable, most of all where that element is among its competing phases.", "r²SCAN can give a metal moments that are too large, or that the real one lacks, and can choose the wrong order."], "caution": "The crystal's structure or ground state is in some doubt; see the notes after the results.", "values": {"plasma_frequency_eV": 3.93, "rms_fermi_velocity_1e5_m_per_s": 4.19, "resistivity_times_mean_free_path_1e-16_ohm_m2": 14.4, "lowest_plasma_frequency_eV": 3.92, "highest_plasma_frequency_eV": 3.94, "resistivity_times_mean_free_path_along_best_axis_1e-16_ohm_m2": 14.2, "resistivity_times_mean_free_path_along_worst_axis_1e-16_ohm_m2": 14.5, "spin_polarisation_of_current_percent": 4}, "structure": {"cell": {"a": 2.978, "c": 6.021}, "sites": [["Nb", "1a", 0, 0, 0], ["V", "1b", 0, 0, 0.5], ["Co", "2h", 0.5, 0.5, 0.2682]], "relaxed_in": "r²SCAN", "starting_structure": "a calculated one from the Alexandria database"}, "ground_state": {"method": "r²SCAN", "program": "dft", "energy_above_hull_meV_per_atom": 26, "magnetic_order": "ferromagnetic", "kind_of_order_is_decided_in_this_method": false}, "notes_on_the_results": {"notes": ["The plasma frequency is 3.92 eV in the ab plane and 3.94 along c, with a root mean square of 3.93.", "The resistivity times λ is 14.5 × 10⁻¹⁶ Ω m² in the ab plane and 14.2 along c, with a harmonic mean of 14.4.", "The mean plasma frequency is 2.83 eV for the majority spin and 2.72 eV for the minority spin, which add in squares. In these sums the two spins have 0.33 and 0.12 states per eV and atom, with root-mean-square velocities of 3.54 and 5.56 × 10⁵ m/s. With one relaxation time, the current's spin polarisation is 4%, in favour of the majority spin.", "The remaining notes are on the crystal's structure and ground state.", "The magnetic order is undecided, since the lowest states are too close to rank with confidence."]}, "run_times": {"this_property": ["r²SCAN single point with band energies (4 atoms, 3,872 k-points, bands at 135 k-points, spin-polarised): 31 s on 4 vCPUs (AMD EPYC).", "r²SCAN single point with band energies, 4 runs (4 atoms, 3,872 k-points, spin-polarised): from 10 s (bands at 320 k-points) to 15 s (bands at 846 k-points) on 16 vCPUs (AMD EPYC), summing to 49 s.", "BoltzTraP2, band interpolation and Boltzmann transport, 3 runs (4 atoms, 11 bands): from 11 s (135 irreducible k-points) to 16 s (846 irreducible k-points) on 4 vCPUs (AMD EPYC), summing to 39 s.", "Together these used 18 vCPU-minutes."]}}